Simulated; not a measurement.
{"material": "amorphous As₁₉Se₄₇Te₃₄", "family": "infrared chalcogenide glasses", "design": {"base": "Se", "second": "As", "second_percent": 19, "third": "Te", "third_percent": 34, "fourth": null, "fourth_percent": 0}, "nominal_atomic_percent": {"As": 19.0, "Se": 47.0, "Te": 34.0}, "method": "One cell of this glass, which learned potentials quenched from the melt and DFT then relaxed. One cell's values scatter about the glass's. The melts were cooled under a load, which was chosen to bring six trial glasses near their measured densities. So fast a quench leaves more disorder than a real glass has, and the composition may really crystallise or unmix. VASP then calculated the cells in r²SCAN+rVV10 at one k-point, without spin. A learned potential proposes how the ions follow a strain or a field, and directions in which it slides are pinned. That can leave one cell's modulus a fifth too high. The moduli are Voigt's averages, an upper bound. Neighbours are counted within 0.4 Å of the sum of their covalent radii but not across four-membered rings, and their means are over the atoms. The mean bond length averages each kind of bond's median. The formation energy is from the elements' crystals and molecules, with no correction. The electrons' responses are plain r²SCAN's. The spectrum is of independent electrons on a finer mesh, with the empty bands raised by HSE06's shift. Tauc's line is fitted where α is 100,000 to 400,000 per cm. The index is at 1550 nm, from that spectrum alone. The index leaves out the defects' absorption, below the Tauc gap or under 0.25 eV in r²SCAN. A nearly gapless cell's index can be a fifth from the others'.", "check_against_measurements": {"summary": "Against measurements on chalcogenide films and glasses, this method's mean error, and its root-mean-square error in a change, were: density 3% low and 4% (32 cases, and 1 with no value); Young's modulus 14% low and 20% (32 cases); index 7% high and 11% (18 cases); dielectric constant κ 4% high and 24% (8 cases, and 2 with no value); Tauc gap 22% low and 29% (27 cases). Over amorphous materials of all sorts, they were 1% high and 2% for 50 bond lengths, and 1% high and 13% for 53 coordination numbers. Between like materials the Tauc gap did no better than predicting no change. There were too few cases to judge dielectric constant κ. No formation energy or thermal conductivity was compared.", "properties": {"density": {"bar": "met", "least_change_taken_as_resolved": "10%"}, "Young's modulus": {"bar": "missed, with an error in a change of 20%, against a bar of 13% and 44% for predicting no change", "least_change_taken_as_resolved": "22%"}, "refractive index": {"bar": "missed, with an error in a change of 11%, against a bar of 3.5% and 22% for predicting no change", "least_change_taken_as_resolved": "13%"}, "mean bond length": {"bar": "missed, with an error in a change of 2.7% among films, against a bar of 2% and 22% for predicting no change", "least_change_taken_as_resolved": "4%"}, "mean coordination number": {"bar": "missed, with an error in a change of 13% (15% among films), against a bar of 10% and 69% for predicting no change", "least_change_taken_as_resolved": "17%"}}, "failed": {"Tauc gap, between like materials": "an error in a change of 29%, against a bar of 9% and 24% for predicting no change"}}, "atoms_in_the_cell": {"As": 20, "Se": 48, "Te": 35}, "density_g_per_cm3": 4.96, "youngs_modulus_gpa": 16.033, "mean_coordination": 2.33, "mean_bond_length_angstrom": 2.562, "formation_energy_ev_per_atom": 0.059, "bulk_modulus_gpa": 14.082, "shear_modulus_gpa": 6.118, "failures": [], "structure_from_the_learned_potential": {"cubic_cell_side_angstrom": 14.821, "positions_angstrom": {"As": [[2.277, 12.368, 4.031], [6.732, 1.184, 4.612], [4.246, 10.437, 1.685], [1.668, 5.927, 14.271], [14.248, 0.651, 9.749], [14.507, 10.744, 2.067], [13.351, 3.572, 6.508], [11.513, 7.345, 10.076], [10.099, 9.991, 11.872], [0.4, 9.893, 12.8], [2.925, 4.723, 6.118], [7.656, 0.839, 14.276], [0.727, 13.804, 12.844], [3.836, 0.341, 11.56], [9.393, 2.042, 2.531], [9.898, 13.199, 1.337], [7.537, 8.216, 3.903], [13.621, 11.765, 7.113], [2.585, 2.423, 8.951], [6.224, 13.536, 2.306]], "Se": [[0.236, 2.876, 9.3], [5.361, 2.063, 6.445], [14.441, 10.172, 5.464], [12.849, 5.376, 10.173], [8.625, 2.562, 4.925], [0.087, 1.264, 1.188], [6.747, 13.502, 14.738], [10.672, 8.424, 13.707], [2.513, 4.908, 8.526], [8.284, 1.889, 8.513], [8.476, 13.725, 3.218], [3.086, 10.112, 3.792], [2.248, 14.475, 9.96], [7.472, 0.202, 11.925], [6.404, 11.131, 2.415], [1.998, 0.818, 2.623], [8.713, 6.157, 4.451], [2.461, 0.399, 13.616], [5.592, 12.023, 10.038], [0.686, 4.372, 12.758], [11.348, 11.669, 6.421], [5.35, 3.983, 14.244], [0.715, 8.487, 1.971], [10.044, 0.418, 14.792], [11.937, 4.265, 4.627], [5.718, 1.831, 2.523], [5.311, 6.0, 11.46], [1.535, 8.404, 11.21], [1.978, 11.609, 13.202], [3.716, 2.732, 11.062], [13.126, 10.869, 0.139], [0.394, 2.897, 5.258], [8.947, 9.885, 4.963], [9.808, 12.031, 12.91], [13.724, 1.117, 12.037], [6.556, 11.405, 12.049], [11.758, 13.683, 2.82], [13.04, 12.603, 10.498], [9.715, 4.156, 1.564], [4.868, 8.117, 1.514], [11.896, 0.988, 9.137], [8.736, 7.891, 1.887], [7.697, 9.398, 11.514], [12.739, 10.486, 3.643], [13.357, 10.436, 11.236], [1.833, 4.196, 1.143], [9.253, 6.615, 10.784], [1.541, 6.53, 5.29]], "Te": [[10.079, 4.324, 7.854], [9.127, 12.97, 9.382], [6.611, 8.388, 14.429], [3.646, 10.211, 10.34], [4.86, 6.539, 5.661], [2.83, 13.441, 1.648], [10.36, 2.893, 11.933], [7.544, 7.689, 8.197], [14.086, 13.879, 0.349], [11.04, 6.971, 7.483], [10.904, 9.605, 1.127], [1.709, 9.341, 7.332], [0.098, 7.663, 8.917], [3.26, 0.874, 5.661], [9.698, 5.348, 13.002], [13.957, 6.511, 6.366], [11.789, 13.944, 12.329], [14.249, 7.331, 0.079], [11.898, 1.436, 3.172], [7.061, 10.863, 6.426], [7.569, 5.342, 6.628], [11.964, 0.84, 6.546], [7.774, 2.536, 10.852], [10.322, 10.663, 8.524], [5.938, 4.354, 1.738], [7.851, 13.421, 6.923], [12.196, 5.463, 1.139], [12.952, 5.02, 12.822], [1.893, 11.721, 8.799], [3.379, 5.212, 2.923], [5.048, 6.473, 8.936], [4.438, 8.064, 12.688], [14.244, 14.152, 6.052], [14.014, 4.332, 3.043], [4.369, 13.147, 5.469]]}}, "structure_relaxed_by_dft": {"cubic_cell_side_angstrom": 14.837, "positions_angstrom": {"As": [[2.322, 12.386, 4.151], [6.844, 1.301, 4.676], [4.311, 10.454, 1.761], [1.716, 5.924, 14.226], [14.056, 0.627, 9.623], [14.489, 10.6, 2.198], [13.219, 3.569, 6.53], [11.52, 7.411, 10.094], [10.125, 9.874, 11.964], [0.655, 9.836, 12.906], [2.844, 4.612, 6.022], [7.698, 0.909, 14.327], [0.777, 13.84, 12.682], [3.789, 0.425, 11.672], [9.546, 2.011, 2.544], [9.835, 13.243, 1.401], [7.55, 8.479, 3.974], [13.669, 12.096, 7.048], [2.441, 2.382, 8.926], [6.239, 13.588, 2.423]], "Se": [[0.071, 2.851, 9.242], [5.383, 2.171, 6.46], [14.312, 10.316, 5.491], [12.936, 5.474, 10.073], [8.789, 2.652, 4.901], [14.711, 1.15, 1.256], [6.791, 13.585, 0.025], [10.718, 8.362, 13.874], [2.425, 4.81, 8.423], [8.211, 1.871, 8.486], [8.513, 13.804, 3.337], [3.142, 10.138, 3.873], [2.019, 14.412, 10.296], [7.442, 0.232, 12.002], [6.485, 11.177, 2.437], [2.002, 0.784, 2.52], [8.592, 6.33, 4.439], [2.417, 0.467, 13.69], [5.669, 12.042, 10.479], [0.781, 4.476, 12.536], [11.341, 12.084, 6.527], [5.207, 3.679, 14.145], [0.861, 8.499, 1.865], [10.082, 0.461, 14.829], [11.734, 4.51, 4.818], [5.884, 1.841, 2.522], [5.326, 6.052, 11.484], [1.754, 8.412, 11.153], [2.108, 11.706, 13.024], [3.651, 2.777, 10.979], [13.298, 10.818, 0.119], [0.213, 2.935, 5.17], [8.936, 10.009, 5.228], [9.839, 11.911, 13.02], [13.639, 1.033, 11.963], [6.576, 11.215, 12.422], [11.75, 13.597, 2.845], [13.421, 12.451, 10.739], [9.586, 4.139, 1.528], [4.886, 8.117, 1.584], [11.714, 0.869, 8.969], [8.903, 8.043, 2.014], [7.728, 9.266, 11.683], [12.67, 9.971, 3.646], [13.528, 10.263, 11.451], [1.886, 4.049, 0.894], [9.283, 6.564, 10.712], [1.602, 6.533, 5.248]], "Te": [[10.197, 4.52, 7.692], [8.978, 12.912, 9.675], [6.684, 8.28, 14.561], [3.756, 10.051, 10.241], [4.769, 6.416, 5.594], [2.721, 13.354, 1.681], [10.52, 2.915, 11.851], [7.434, 7.715, 8.066], [13.968, 13.798, 0.274], [11.128, 7.081, 7.466], [10.878, 9.837, 1.105], [1.846, 9.348, 7.243], [0.116, 7.749, 8.76], [3.331, 1.024, 5.483], [9.648, 5.295, 12.926], [14.011, 6.532, 6.347], [11.83, 13.811, 12.321], [14.296, 7.227, 0.084], [12.174, 1.404, 2.972], [6.969, 10.927, 6.642], [7.43, 5.368, 6.557], [11.923, 0.969, 6.401], [7.879, 2.524, 10.823], [10.51, 10.881, 8.63], [5.899, 4.312, 1.524], [7.754, 13.483, 7.211], [11.939, 5.411, 1.017], [13.087, 5.011, 12.666], [1.96, 11.657, 8.792], [3.33, 5.06, 2.711], [5.006, 6.454, 8.978], [4.505, 8.163, 12.752], [14.338, 14.437, 5.904], [13.623, 4.224, 2.992], [4.455, 13.26, 5.464]]}}, "run_times": ["melt and quench on a learned NEP in LAMMPS, and an anneal on PET-MAD-S 1.6, 6 runs (97 to 103 atoms): 700 to 792 s each on 4 vCPUs (AMD EPYC).", "r²SCAN+rVV10 relaxation in VASP, 6 runs (97 to 103 atoms): 586 to 1,781 s each on 16 vCPUs (AMD EPYC, Intel Xeon).", "r²SCAN response to a field in VASP, 4 runs (97 to 103 atoms): 1,404 to 3,898 s each on 16 vCPUs (AMD EPYC, Intel Xeon).", "r²SCAN+rVV10 force constants in VASP, 4 runs (97 to 103 atoms): 451 to 1,008 s each on 16 vCPUs (AMD EPYC, Intel Xeon).", "r²SCAN+rVV10 elastic constants in VASP, 6 runs (97 to 103 atoms): 788 to 2,074 s each on 16 vCPUs (AMD EPYC, Intel Xeon).", "HSE06 levels in VASP, 4 runs (97 to 103 atoms): 169 to 262 s each on 16 vCPUs (AMD EPYC, Intel Xeon).", "r²SCAN optical spectrum in VASP, 4 runs (97 to 103 atoms): 485 to 580 s each on 16 vCPUs (AMD EPYC, Intel Xeon)."]}